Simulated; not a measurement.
{"formula": "CaPtAu2Ga4", "space_group": "R-3m", "property": "optical response and colour of a metal", "method": {"name": "r²SCAN", "program": "dft", "known_error": "In our tests on 21 metals, its reflectance near 633 nm missed the measured one by 4 percentage points in the median, but by 19 to 28 in copper, TiN and AuAl₂, and in an earlier test by 38 in VN."}, "notes": ["The spectrum is that of independent particles, without local fields or spin–orbit coupling. The free electrons' damping isn't calculated, but taken as 0.1 eV. The transitions between bands are smeared by 0.1 eV, and their lifetimes, which would smooth peaks and dips, are left out.", "A reflectance is a flat surface's at normal incidence, and the colour is that of its mirror reflection in daylight. They and ε are means over polarisations. The film is free-standing and has that mean ε, and the sunlight is AM1.5G. The sphere is far smaller than the wavelength, and a value for a range is a mean over photon energy.", "r²SCAN puts the filled d bands of Au too high, so any transitions from them begin too low, in a true metal by some tenths of an eV.", "The lowest plasmon is taken as the first energy at which ε₁ rises through zero with an ε₂ under 2, or under 5 if that zero is sharp. The strongest peak of energy loss can lie far higher. Over 8 eV ε₁ often grazes zero, so the plasmon can be many eV wide, and another zero could have counted. Its energy hasn't been tested against measurement."], "structure": {"cell": {"a": 4.303, "c": 29.478}, "sites": [["Ca", "3a", 0, 0, 0], ["Pt", "3b", 0, 0, 0.5], ["Au", "6c", 0, 0, 0.2707], ["Ga", "6c", 0, 0, 0.139], ["Ga", "6c", 0, 0, 0.4132]], "relaxed_in": "r²SCAN", "starting_structure": "a calculated one from the Alexandria database"}, "values": {"unscreened_plasma_energy_of_free_electrons_eV": 6.05, "least_unscreened_plasma_energy_over_polarisations_eV": 1.92, "polarisation_of_plasmon_and_onset": "across c", "lowest_plasmon_eV": 13.1, "interband_onset_eV": null, "reflectance_percent": {"450 nm": 68, "550 nm": 72, "633 nm": 71, "650 nm": 71}, "permittivity_at_633_nm": {"ε1": -15, "ε2": 27}, "interband_ε2": {"0.5 eV": 40, "0.75 eV": 23, "1 eV": 24, "1.25 eV": 34, "1.5 eV": 25, "2 eV": 25, "3 eV": 9.0, "5 eV": 7.3}, "plasmonic_quality_−ε1/ε2_at_633_nm": 0.54, "colour_CIELAB": {"L*": 88, "a*": -1, "b*": 3, "C*": 3}, "sunlight_absorbed_by_an_opaque_piece_percent": 30, "daylight_through_a_10_nm_film_percent": 21, "width_of_hyperbolic_range_eV": 0.46, "absorption_of_a_small_sphere_in_water_um2_per_um3": {"400 to 700 nm": 13, "700 to 1350 nm": 2.8}, "mean_interband_ε2_from_800_to_2500_nm": 28}, "ground_state": {"method": "r²SCAN", "program": "dft", "energy_above_hull_meV_per_atom": 117, "magnetic_order": "none"}, "notes_on_the_results": {"notes": ["The free electrons' plasma energy is 6.05 eV (7.3 across c and 1.9 along c). The plasmon is given for light polarised across c, where the crystal conducts best. With the transitions between bands, the lowest plasmon lies at 13.10 eV, where that polarisation's ε₁ rises through zero and ε₂, with the free electrons' part, is 1.0.", "Up to 8 eV, the mean ε₂ of the transitions between bands has local peaks of 34 at 1.2 eV and 7.3 at 5.0 eV. For light polarised across c, the ε₂ of the transitions between bands is already over 1 at 0.3 eV, the lowest energy that is looked at, so no onset is given. A clear window, in which it stays under 1 just above the plasmon, is looked for only where the plasmon lies under 5 eV.", "At 633 nm, by axis, ε is −20 + 23i across c and −4.3 + 34i along c. Depending on the polarisation, it reflects 74% across c and 64% along c, a contrast of 10 points.", "Between 0.5 and 5 eV, a small sphere of it in water absorbs with its most prominent peak at 4.12 eV, where its cross-section for each volume is 76 μm² per μm³ and ε is −2.3 + 4.8i for the polarisation that absorbs most. The sphere's plasmon needs ε₁ near −3.5 and a small ε₂.", "From 0.54 eV to 1.00 eV the crystal is hyperbolic: ε₁ is negative for one polarisation and positive for another, and in both larger in size than ε₂. The loss matters least at 0.70 eV, where ε is −96 + 45i across c and 23 + 14i along c. Its lower end is set by the positive ε₁, and just beyond it ε is 14 + 14i along c. Its upper end is set by the negative ε₁, and just beyond it ε is −32 + 33i across c."]}, "run_times": {"this_property": ["r²SCAN single point with independent-particle optics (8 atoms, 400 k-points, 117 bands, k·p interpolation between the k-points): 1.8 min on 4 vCPUs (Intel Xeon)."]}}